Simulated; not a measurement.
{"formula": "ScNbNi2Sn2", "space_group": "R3m", "property": "Pockels effect", "method": {"name": "r²SCAN perturbation theory for χ⁽²⁾, the Raman tensors, the Born charges and the vibrations at Γ, in a clamped cell at 0 K and at low optical frequency", "program": "The DFT code, with our own scripts for combining those by Veithen, Gonze and Ghosez's formula", "known_error": "In our tests on three crystals whose gaps in r²SCAN are under 1.5 eV, CdSe's r was 0.9 times the measured one, GaAs's 1.4 times, and CuCl's had the wrong sign."}, "notes": ["r is in Voigt's notation, with x along a and z along c. Symmetry gives the entries that aren't listed, and all change sign in the inverted crystal.", "Each largest value is over all polarisations of the light and directions of the field. The field's sense, which isn't given, is the one that makes r positive, and its parts' signs follow that.", "A field E changes the refractive index n by −n³rE/2.", "The values leave out spin–orbit coupling.", "The remaining notes are on the crystal's structure and ground state.", "In an intermetallic compound, boride, carbide or silicide of a transition metal, the gap in r²SCAN can be too wide as well as too narrow."], "values": {"largest_r_pm_per_V": 2.3, "largest_n3r_pm_per_V": 205, "largest_n3r_over_the_permittivity_along_the_field_pm_per_V": 7.92, "of_the_largest_r": {"light_polarised": "along c", "field": "along c", "electrons_part_pm_per_V": 2.92, "ions_part_pm_per_V": -0.62, "clamped_permittivity_along_the_field": 25.8, "vibrations_that_give_most": [{"frequency_cm-1": 244, "part_pm_per_V": -0.77, "kinetic_energy": "76% on Sc and 16% on Ni"}, {"frequency_cm-1": 262, "part_pm_per_V": 0.12, "kinetic_energy": "73% on Ni and 17% on Nb"}]}, "r_pm_per_V": {"r33": -2.3, "r22": -0.53, "r13": 0.48, "r51": 0.36}, "electrons_parts_pm_per_V": {"r33": -2.92, "r22": -0.04, "r13": 0.6, "r51": 0.65}, "ions_parts_pm_per_V": {"r33": 0.62, "r22": -0.5, "r13": -0.12, "r51": -0.28}, "refractive_indices_for_light_polarised": {"across c": 4.623, "along c": 4.466}}, "structure": {"cell": {"a": 4.255, "c": 20.932}, "sites": [["Sc", "3a", 0, 0, 0], ["Nb", "3a", 0, 0, 0.4976], ["Ni", "3a", 0, 0, 0.3787], ["Ni", "3a", 0, 0, 0.8703], ["Sn", "3a", 0, 0, 0.2492], ["Sn", "3a", 0, 0, 0.7491]], "relaxed_in": "r²SCAN", "starting_structure": "a calculated one from the Materials Project"}, "ground_state": {"method": "r²SCAN", "program": "dft", "energy_above_hull_meV_per_atom": 0, "magnetic_order": "none"}, "notes_on_the_results": {"notes": ["The electrons' response keeps r²SCAN's own gap, which is about 0.5 eV on its k-mesh, though a mesh can miss the band edges. The cell is clamped, as above its acoustic resonances, so the part that a piezoelectric strain adds is left out.", "The product n³r is largest for about the same light and field as r.", "The ratio of n³r to the clamped permittivity along the field is largest for about the same light and field as r."]}, "run_times": {"this_property": ["r²SCAN DFPT Raman tensors and χ⁽²⁾ with their ground state (6 atoms, 6×6×6 k-mesh, 9×9×9 k-mesh for the density and further k-points of its own for the field's response): 3.0 min on 16 vCPUs (AMD EPYC).", "r²SCAN DFPT Γ-point phonons, permittivity and Born charges with their ground state (6 atoms, 242 k-points, further k-points of its own for the field's response): 30 s on 16 vCPUs (AMD EPYC).", "Together these used 57 vCPU-minutes."]}}